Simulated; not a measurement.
{"formula": "Sc5RhPt2", "space_group": "Pbam", "property": "orbital make-up of the electronic states", "method": {"name": "r²SCAN, with Löwdin's projections of the states", "program": "our DFT code", "known_error": "In our tests on 61 crystals, our DFT code and VASP agreed within 0.05 eV on a centre and 1 point on a share nine times in ten, but another choice of orbitals often changes a share by 10 to 60% of itself, and typically moves a centre by 0.1 eV, or by 0.3 for an early metal's d and 0.7 for a metal's p."}, "notes": ["Our DFT code projects the states on free atoms' orbitals, made orthogonal by Löwdin's method, and our own script averages over energy, so counts and shares are approximate.", "A shell's centre is the mean energy of the middle 80% of its filled states, over all its element's atoms, and its marks are the means around their 10% and 90% points. Its count includes its share of the bonds, so a formally empty shell has one too.", "Energies are from the Fermi level, and states are counted down to −12 eV, or −17 for Sc 3d. A shell may have gaps between its marks, so its centre is a mean and needn't be a level. Weight in a distant band can pull a mark far out, and the centre too.", "Densities of states are of both spins, and are converged to about 5%, except beside narrow peaks and in dips. Those at the Fermi level are averaged over about 0.1 eV, so beside a steep edge they take in its tail.", "The rest of the states lies in shells that aren't named, such as most elements' outer s, or in no orbital, as between the atoms. Most metals' empty p shells aren't projected on, so their neighbours' counts and shares take in part of that weight.", "The d shell of Sc is wide enough to take in part of the neighbours' states, so its weight in the filled states and at the Fermi level can be too high.", "These states are calculated without spin–orbit coupling, which would split Pt 5d."], "values": {"filled_shells": {"Sc 3d": {"electrons_per_atom": 1.8, "centre_eV": -2.12, "lower_mark_eV": -4.3, "upper_mark_eV": -0.2}, "Rh 4d": {"electrons_per_atom": 8.5, "centre_eV": -2.92, "lower_mark_eV": -3.7, "upper_mark_eV": -2.3}, "Pt 5d": {"electrons_per_atom": 9.0, "centre_eV": -3.71, "lower_mark_eV": -4.4, "upper_mark_eV": -2.7}}, "states_at_the_fermi_level_per_eV_per_atom": 0.71, "mean_states_per_eV_per_atom_in_ranges_from_the_fermi_level": {"−1.5 to 0 eV": 0.55, "−0.3 to 0 eV": 0.75, "0 to 0.3 eV": 0.73, "0 to 1.5 eV": 1.05}, "shares_at_the_fermi_level_percent": {"Sc 3d": 64, "Pt 5d": 5, "Rh 4d": 3, "the rest": 28}, "states_at_the_fermi_level_per_eV_per_atom_of_its_element": {"Sc 3d": 0.73, "Rh 4d": 0.16, "Pt 5d": 0.15}}, "structure": {"cell": {"a": 6.359, "b": 10.868, "c": 4.495}, "sites": [["Sc", "2a", 0, 0, 0], ["Sc", "4g", 0.1515, 0.2854, 0], ["Sc", "4h", 0.18, 0.5969, 0.5], ["Rh", "2c", 0, 0.5, 0], ["Pt", "4h", 0.0811, 0.8464, 0.5]], "relaxed_in": "r²SCAN", "starting_structure": "a calculated one from the Alexandria database"}, "ground_state": {"method": "r²SCAN", "program": "our DFT code", "energy_above_hull_meV_per_atom": 73, "magnetic_order": "none"}, "notes_on_the_results": {"notes": ["Within 1.5 eV of the Fermi level the density of states, per eV and atom and averaged over about 0.1 eV, is highest (1.63) at +1.20 eV. Within 1.5 eV of the Fermi level it is lowest (0.38) at −1.30 eV."]}, "run_times": {"this_property": ["Our DFT code, r²SCAN single point with density of states (16 atoms, 192 k-points, 990-point k-mesh for the density of states): 37 s on 16 vCPUs (AMD EPYC)."]}}